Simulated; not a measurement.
{"formula": "CdSnGeBr6", "space_group": "P-31c", "property": "Mössbauer parameters", "of": {"nucleus": "119Sn"}, "method": {"name": "r²SCAN+rVV10", "program": "dft", "known_error": "In our tests its isomer shifts missed 27 measured ones by 0.12 mm/s on average, and its splittings were typically a quarter off, and too large for tin(II)."}, "notes": ["The parameters are for atoms at rest. Velocities are for the γ ray of 23.87 keV. The splitting has the sign of eQVzz, for the excited level's tabulated quadrupole moment Q of −132 mb (Stone, IAEA, INDC(NDS)-0833, 2021).", "The isomer shift is against CaSnO₃ or SnO₂, from the density at the nucleus by a straight line that is fitted to the measured shifts of 27 sites. How well it ranks similar crystals hasn't been tested.", "Spin–orbit coupling is left out, which can move the gradients at and beside Sn. In our tests it moved some heavy elements' by next to nothing, and Bi's in Bi₂Se₃ by over half.", "The remaining notes are on the crystal's structure and ground state.", "The gap of a halide in r²SCAN+rVV10 is typically 25 to 35% too narrow, by our tests.", "With spin–orbit coupling a gap in r²SCAN+rVV10 is usually too narrow, so it needn't be nearer the real one than the gap without."], "structure": {"cell": {"a": 7.008, "c": 13.017}, "sites": [["Cd", "2c", "1/3", "2/3", 0.25], ["Sn", "2b", 0, 0, 0], ["Ge", "2d", "2/3", "1/3", 0.25], ["Br", "12i", 0.0021, 0.3524, 0.127]], "relaxed_in": "r²SCAN+rVV10", "starting_structure": "a calculated one from the Alexandria database"}, "values": {"sites": {"Sn": {"isomer_shift_mm_per_s": 4.18, "quadrupole_splitting_mm_per_s": -0.03, "Vzz_1e21_V_per_m2": 0.38, "asymmetry": 0, "Vzz_axis": "along c"}}}, "ground_state": {"method": "r²SCAN+rVV10", "program": "dft", "energy_above_hull_meV_per_atom": 43, "magnetic_order": "none"}, "notes_on_the_results": {"notes": ["By Löwdin's projections, Sn's valence shell holds 1.95 s and 1.42 p electrons, of which the p orbital along the axis of Vzz holds 0.47 electrons, and the two across it 0.47 each on average. These counts move charge from anions to cations, so they compare only between sites with like neighbours, and to about 0.03 electron. In our tests an imbalance of under 0.2 electron followed the gradient poorly. In a few test crystals an s electron was worth about +3.6 mm/s of shift, and a p electron −0.4."]}, "run_times": {"this_property": ["r²SCAN+rVV10 single point with electric field gradients (18 atoms, 75 k-points): 38 s on 4 vCPUs (Intel Xeon).", "r²SCAN+rVV10 single point (18 atoms, 75 k-points): 52 s on 4 vCPUs (Intel Xeon).", "Together these used 6.0 vCPU-minutes."]}}